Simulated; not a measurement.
{"series": "Loss of L from CoCl2L as a neutral molecule, in the gas", "what_changes": "the ligand L", "about": "These values are gathered from the members' own records, and the series may have further members that aren't given here. A pair of members is compared in the methods that have both. The methods disagree on it if two put it in opposite orders, each by more than any stated margin, and it's otherwise too close to tell if one is within that margin. Signs are counted likewise. A percentage is null where the mean size is within the margin. Agreement between methods doesn't show that they're right.", "quantities": [{"quantity": "the reaction's enthalpy at 298 K, in kJ/mol", "methods_and_checks": ["Single points, in Gaussian bases, on PBE0-D3(BJ) structures, with shared vibrational and spin–orbit terms. CCSD(T) is in a triple-zeta basis, with MP2's correction to quadruple zeta. A member may never have been made. The check that follows covers only the members that are marked as within it. On 25 measured binding enthalpies of neutral ligands (mostly CO on transition metals, and amines and ethers on group 13), ωB97M-V is off by a mean of 13 kJ/mol (12%), and misses the marks that were set beforehand."], "members": [{"member": "CoCl2(C2H4) (L = C2H4, ethylene)", "note": "It's within the check. CCSD(T) is unsure for CoCl2(C2H4), whose T1 diagnostic is 0.046.", "ωB97M-V": 42.7, "PBE0-D3(BJ)": 55.3, "r²SCAN-D4": 72.2, "ωB97M(2)": 51.8, "CCSD(T)": 49.1}, {"member": "CoCl2(CO) (L = CO, carbonyl)", "note": "It's within the check. The methods disagree on the spin of CoCl2(CO): the broken-symmetry doublet (a mixture of spins, with ⟨S²⟩ = 0.98 in ωB97M-V) is lower in r²SCAN-D4 and ωB97M(2). Every value is for the quartet. The DFT code warned of CoCl2(CO) in CCSD(T) (reference not lowest), so that method's value is less sure.", "ωB97M-V": 29.6, "PBE0-D3(BJ)": 45.2, "r²SCAN-D4": 60.4, "ωB97M(2)": 40.5, "CCSD(T)": 36.0}, {"member": "CoCl2(PH3) (L = PH3, phosphine)", "note": "It's within the check.", "ωB97M-V": 56.8, "PBE0-D3(BJ)": 68.6, "r²SCAN-D4": 72.1, "ωB97M(2)": 63.2, "CCSD(T)": 58.7}, {"member": "CoCl2(PMe3) (L = PMe3, trimethylphosphine)", "note": "It's within the check. The methods disagree on the spin of CoCl2(PMe3): the broken-symmetry doublet (a mixture of spins, with ⟨S²⟩ = 0.99 in ωB97M-V) is lower in ωB97M(2). Every value is for the quartet.", "ωB97M-V": 118.0, "PBE0-D3(BJ)": 131.7, "r²SCAN-D4": 136.2, "ωB97M(2)": 125.2, "CCSD(T)": 122.7}, {"member": "CoCl2(AsH3) (L = AsH3, arsine)", "note": "It's within the check.", "ωB97M-V": 42.5, "PBE0-D3(BJ)": 52.2, "r²SCAN-D4": 51.2, "ωB97M(2)": 49.5, "CCSD(T)": 44.6}, {"member": "CoCl2(NH3) (L = NH3, ammine)", "note": "It's within the check.", "ωB97M-V": 100.6, "PBE0-D3(BJ)": 105.3, "r²SCAN-D4": 104.1, "ωB97M(2)": 102.8, "CCSD(T)": 106.2}, {"member": "CoCl2(NH2Me) (L = NH2Me, methylamine)", "note": "It's within the check. The DFT code warned of CoCl2(NH2Me) in CCSD(T) (large singles), so that method's value is less sure.", "ωB97M-V": 113.2, "PBE0-D3(BJ)": 117.4, "r²SCAN-D4": 117.6, "ωB97M(2)": 117.3, "CCSD(T)": 123.1}, {"member": "CoCl2(NHMe2) (L = NHMe2, dimethylamine)", "note": "It's within the check.", "ωB97M-V": 119.9, "PBE0-D3(BJ)": 122.7, "r²SCAN-D4": 123.8, "ωB97M(2)": 125.6, "CCSD(T)": 135.4}, {"member": "CoCl2(NMe3) (L = NMe3, trimethylamine)", "note": "It's within the check.", "ωB97M-V": 119.5, "PBE0-D3(BJ)": 119.6, "r²SCAN-D4": 122.2, "ωB97M(2)": 126.5, "CCSD(T)": 138.4}, {"member": "CoCl2(py) (L = py, pyridine)", "note": "It's within the check. The DFT code warned of CoCl2(py) in CCSD(T) (switched reference), so that method's value is less sure.", "ωB97M-V": 120.4, "PBE0-D3(BJ)": 124.4, "r²SCAN-D4": 123.2, "ωB97M(2)": 125.0, "CCSD(T)": 131.0}, {"member": "CoCl2(NCMe) (L = NCMe, acetonitrile)", "note": "It's within the check. ", "ωB97M-V": 75.1, "PBE0-D3(BJ)": 81.9, "r²SCAN-D4": 84.9, "ωB97M(2)": 79.1, "CCSD(T)": 82.5}, {"member": "CoCl2(tmeda) (L = tmeda, tetramethylethylenediamine)", "note": "ωB97M-V's reaction energy is 30 kJ/mol below CCSD(T)'s 259 (both electronic), so the main value is unsure.", "ωB97M-V": 213.7, "PBE0-D3(BJ)": 211.0, "r²SCAN-D4": 209.6, "ωB97M(2)": 226.2, "CCSD(T)": 244.2}, {"member": "CoCl2(OH2) (L = OH2, aqua)", "note": "It's within the check.", "ωB97M-V": 64.4, "PBE0-D3(BJ)": 64.8, "r²SCAN-D4": 63.5, "ωB97M(2)": 62.9, "CCSD(T)": 67.2}, {"member": "CoCl2(OMe2) (L = OMe2, dimethyl ether)", "note": "It's within the check.", "ωB97M-V": 78.3, "PBE0-D3(BJ)": 76.0, "r²SCAN-D4": 73.9, "ωB97M(2)": 79.0, "CCSD(T)": 88.2}, {"member": "CoCl2(thf) (L = thf, tetrahydrofuran)", "note": "It's within the check.", "ωB97M-V": 90.0, "PBE0-D3(BJ)": 88.2, "r²SCAN-D4": 87.9, "ωB97M(2)": 91.5, "CCSD(T)": 101.3}, {"member": "CoCl2(SMe2) (L = SMe2, dimethyl sulfide)", "note": "It's within the check.", "ωB97M-V": 87.6, "PBE0-D3(BJ)": 96.1, "r²SCAN-D4": 98.9, "ωB97M(2)": 92.1, "CCSD(T)": 91.4}], "agreement": {"margin": 4.0, "all methods": {"on_each_member's_sign": {"agree": 16, "disagree": 0}, "on_each_pair's_order": {"agree": 100, "disagree": 9, "too_close_to_tell": 11}}, "PBE0-D3(BJ) against ωB97M-V": {"on_each_member's_sign": {"agree": 16, "disagree": 0}, "on_each_pair's_order": {"agree": 109, "disagree": 0, "too_close_to_tell": 11}, "mean_difference": 5.51, "mean_absolute_difference_as_percent_of_the_mean_size": 6.9, "mean_absolute_difference_in_changes_between_members_as_percent_of_their_mean_size": 14.6}, "r²SCAN-D4 against ωB97M-V": {"on_each_member's_sign": {"agree": 16, "disagree": 0}, "on_each_pair's_order": {"agree": 103, "disagree": 3, "too_close_to_tell": 14}, "mean_difference": 8.09, "mean_absolute_difference_as_percent_of_the_mean_size": 10.4, "mean_absolute_difference_in_changes_between_members_as_percent_of_their_mean_size": 24.8}, "ωB97M(2) against ωB97M-V": {"on_each_member's_sign": {"agree": 16, "disagree": 0}, "on_each_pair's_order": {"agree": 110, "disagree": 0, "too_close_to_tell": 10}, "mean_difference": 5.37, "mean_absolute_difference_as_percent_of_the_mean_size": 6.0, "mean_absolute_difference_in_changes_between_members_as_percent_of_their_mean_size": 8.8}, "CCSD(T) against ωB97M-V": {"on_each_member's_sign": {"agree": 16, "disagree": 0}, "on_each_pair's_order": {"agree": 109, "disagree": 0, "too_close_to_tell": 11}, "mean_difference": 9.23, "mean_absolute_difference_as_percent_of_the_mean_size": 10.0, "mean_absolute_difference_in_changes_between_members_as_percent_of_their_mean_size": 16.0}}}, {"quantity": "the length of the bond that breaks, in Å", "methods_and_checks": ["Relaxed in PBE0-D3(BJ), in the DFT code. On 33 measured gas-phase bond lengths, PBE0-D3(BJ) is off by a mean of 0.009 Å (0.5%), and passes the marks that were set beforehand."], "members": [{"member": "CoCl2(CO) (L = CO, carbonyl)", "PBE0-D3(BJ)": 2.037}, {"member": "CoCl2(PH3) (L = PH3, phosphine)", "PBE0-D3(BJ)": 2.394}, {"member": "CoCl2(PMe3) (L = PMe3, trimethylphosphine)", "PBE0-D3(BJ)": 2.354}, {"member": "CoCl2(AsH3) (L = AsH3, arsine)", "PBE0-D3(BJ)": 2.511}, {"member": "CoCl2(NH3) (L = NH3, ammine)", "PBE0-D3(BJ)": 2.07}, {"member": "CoCl2(NH2Me) (L = NH2Me, methylamine)", "PBE0-D3(BJ)": 2.063}, {"member": "CoCl2(NHMe2) (L = NHMe2, dimethylamine)", "PBE0-D3(BJ)": 2.064}, {"member": "CoCl2(NMe3) (L = NMe3, trimethylamine)", "PBE0-D3(BJ)": 2.076}, {"member": "CoCl2(py) (L = py, pyridine)", "PBE0-D3(BJ)": 2.043}, {"member": "CoCl2(NCMe) (L = NCMe, acetonitrile)", "PBE0-D3(BJ)": 2.008}, {"member": "CoCl2(OH2) (L = OH2, aqua)", "PBE0-D3(BJ)": 2.068}, {"member": "CoCl2(OMe2) (L = OMe2, dimethyl ether)", "PBE0-D3(BJ)": 2.037}, {"member": "CoCl2(thf) (L = thf, tetrahydrofuran)", "PBE0-D3(BJ)": 2.006}, {"member": "CoCl2(SMe2) (L = SMe2, dimethyl sulfide)", "PBE0-D3(BJ)": 2.37}]}]}